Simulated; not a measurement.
{"formula": "SrPd2In3", "space_group": "Cmcm", "property": "orbital make-up of the electronic states", "method": {"name": "r²SCAN, with Löwdin's projections of the states", "program": "our DFT code", "known_error": "In our tests on 61 crystals, our DFT code and VASP agreed within 0.05 eV on a centre and 1 point on a share nine times in ten, but another choice of orbitals often changes a share by 10 to 60% of itself, and typically moves a centre by 0.1 eV, or by 0.3 for an early metal's d and 0.7 for a metal's p."}, "notes": ["Our DFT code projects the states on free atoms' orbitals, made orthogonal by Löwdin's method, and our own script averages over energy, so counts and shares are approximate.", "A shell's centre is the mean energy of the middle 80% of its filled states, over all its element's atoms, and its marks are the means around their 10% and 90% points. Its count includes its share of the bonds, so a formally empty shell has one too.", "Energies are from the Fermi level, and states are counted down to −12 eV, or −17 for In 5s and In 5p. A shell may have gaps between its marks, so its centre is a mean and needn't be a level. Weight in a distant band can pull a mark far out, and the centre too.", "Densities of states are of both spins, and are converged to about 5%, except beside narrow peaks and in dips. Those at the Fermi level are averaged over about 0.1 eV, so beside a steep edge they take in its tail.", "The rest of the states lies in shells that aren't named, such as most elements' outer s, or in no orbital, as between the atoms. Most metals' empty p shells aren't projected on, so their neighbours' counts and shares take in part of that weight.", "The empty d shell of Sr is projected on for the shares, and not for the counts.", "The d shell of Sr is wide enough to take in part of the neighbours' states, so its weight at the Fermi level can be too high.", "These states are calculated without spin–orbit coupling, which would split In 5p."], "values": {"filled_shells": {"Pd 4d": {"electrons_per_atom": 9.4, "centre_eV": -3.19, "lower_mark_eV": -4.5, "upper_mark_eV": -2.0}, "In 5s": {"electrons_per_atom": 1.2, "centre_eV": -5.82, "lower_mark_eV": -8.3, "upper_mark_eV": -1.7}, "In 5p": {"electrons_per_atom": 2.2, "centre_eV": -2.84, "lower_mark_eV": -6.6, "upper_mark_eV": -0.4}}, "states_at_the_fermi_level_per_eV_per_atom": 0.43, "mean_states_per_eV_per_atom_in_ranges_from_the_fermi_level": {"−1.5 to 0 eV": 0.45, "−0.3 to 0 eV": 0.41, "0 to 0.3 eV": 0.4, "0 to 1.5 eV": 0.33}, "shares_at_the_fermi_level_percent": {"In 5p": 50, "Pd 4d": 21, "Sr 4d": 17, "In 5s": 6, "the rest": 7}, "states_at_the_fermi_level_per_eV_per_atom_of_its_element": {"Sr 4d": 0.43, "Pd 4d": 0.27, "In 5s": 0.051, "In 5p": 0.43}}, "structure": {"cell": {"a": 10.512, "b": 8.931, "c": 5.867}, "sites": [["Sr", "4c", 0, 0.1416, 0.25], ["Pd", "8e", 0.2783, 0, 0], ["In", "4c", 0, 0.5254, 0.25], ["In", "8g", 0.1794, 0.7754, 0.25]], "relaxed_in": "r²SCAN", "starting_structure": "a guess, made by putting other elements into a known structure and scaling its cell"}, "ground_state": {"method": "r²SCAN", "program": "our DFT code", "energy_above_hull_meV_per_atom": 48, "magnetic_order": "none"}, "notes_on_the_results": {"notes": ["Within 1.5 eV of the Fermi level the density of states, per eV and atom and averaged over about 0.1 eV, is highest (0.56) at −0.70 eV. Within 1.5 eV of the Fermi level it is lowest (0.24) at +1.00 eV.", "The remaining notes are on the crystal's structure and ground state.", "Another structure of this formula, one from Alexandria in space group C2/m, lies 10 meV per atom below the crystal."]}, "run_times": {"this_property": ["Our DFT code, r²SCAN single point with density of states, 2 runs (12 atoms, 150 k-points, 1,100-point k-mesh for the density of states): 35 to 41 s each on 16 vCPUs (Intel Xeon).", "Of these, the runs added for the analysis of the shells (methods run: r²SCAN) used 9.3 vCPU-minutes.", "Of these, the runs added for the analysis of the Fermi level (methods run: r²SCAN) used 11 vCPU-minutes.", "A calculation may also rest on runs that weren't added for it."]}}